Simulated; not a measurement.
{"formula": "LiAgSnBr4", "space_group": "Imma", "property": "relaxed structure and formation energy", "method": {"name": "r²SCAN+rVV10", "program": "dft"}, "notes": ["A learned potential took the relaxation's first steps, and DFT finished it. No distortion of lower symmetry was looked for, except any that an order of spins or orbitals brings, so the crystal may be unstable against one.", "The values with spin–orbit coupling rest on a further run, with no atom moved. All the others leave it out.", "The hull is built from a list of measured and predicted phases of these elements, in the same method. Most of those were relaxed by a learned potential and then loosely by DFT, which in a few left the potential's cell as it was.", "In our tests the cohesive energies of 22 transition metals missed by 0.4 eV per atom on average, and a compound carries its elements' errors in proportion.", "A label such as Br1 counts that element's sites, in the structure's order.", "The formation energy is relative to bcc Li, fcc Ag, grey Sn and solid Br₂.", "Our list of phases has no other structure of this formula, so none was compared.", "r²SCAN+rVV10 puts Cu's and Ag's filled d levels too high, so such a compound's gap is typically 1 to 2 eV too narrow, and can close."], "structure": {"cell": {"a": 8.159, "b": 8.388, "c": 11.728}, "sites": [["Li", "4e", 0, 0.25, 0.6421], ["Ag", "4c", 0.25, 0.25, 0.25], ["Sn", "4a", 0, 0, 0], ["Br", "8h", 0, 0.0121, 0.2521], ["Br", "8i", 0.2405, 0.25, 0.501]], "relaxed_in": "r²SCAN+rVV10", "before_relaxation": {"source": "a calculated one from the Alexandria database", "space_group": "Imma", "cell": {"a": 8.301, "b": 8.471, "c": 12.077}, "sites": [["Li", "4e", 0, 0.25, 0.6417], ["Ag", "4c", 0.25, 0.25, 0.25], ["Sn", "4a", 0, 0, 0], ["Br", "8h", 0, 0.0136, 0.2486], ["Br", "8i", 0.2419, 0.25, 0.5019]]}}, "values": {"formation_energy_eV_per_atom": -0.932, "energy_above_hull_meV_per_atom": 45, "cohesive_energy_eV_per_atom": 2.96, "band_gap_eV": 2.89, "gap_is_direct": false, "least_direct_gap_eV": 3.03, "density_g_per_cm3": 4.58, "volume_Å3_per_atom": 28.66, "magnetic_order": "none", "formation_energy_with_spin_orbit_eV_per_atom": -0.924, "band_gap_with_spin_orbit_eV": 2.83, "least_direct_gap_with_spin_orbit_eV": 2.96, "dimensions_of_bonding": 3, "is_polar": false, "nearest_neighbours_Å": {"Li–Br": 2.52, "Ag–Br": 2.85, "Sn–Br": 2.96}, "neighbours": {"Li": "4 Br (2 at 2.52 and 2 at 2.57 Å) [LiBr₄ tetrahedron, angles 100 to 121°]", "Ag": "6 Br (4 at 2.85 and 2 at 2.94 Å) [AgBr₆ octahedron]", "Sn": "6 Br (2 at 2.96 and 4 at 2.98 Å) [SnBr₆ octahedron]", "Br1": "1 Li at 2.52 Å, 2 Ag at 2.85 Å and 1 Sn at 2.96 Å", "Br2": "1 Li at 2.57 Å, 1 Ag at 2.94 Å and 2 Sn at 2.98 Å"}, "lowest_mixture_of_other_formulas": [{"formula": "SnBr2", "space_group": "Pnma", "share_of_atoms": 0.429, "formation_energy_eV_per_atom": -0.832, "structure_is_from": "the Materials Project"}, {"formula": "AgBr", "space_group": "Fm-3m", "share_of_atoms": 0.286, "formation_energy_eV_per_atom": -0.436, "structure_is_from": "the Materials Project"}, {"formula": "LiBr", "space_group": "Fm-3m", "share_of_atoms": 0.286, "formation_energy_eV_per_atom": -1.736, "structure_is_from": "the Materials Project"}], "energy_above_that_mixture_meV_per_atom": 45}, "notes_on_the_results": {"notes": ["Through its 4 Br, Li shares corners with 6 Ag and 6 Sn. Through its 6 Br, Ag shares edges with 2 Ag and 4 Sn, and corners with 6 Li. Through its 6 Br, Sn shares edges with 4 Ag and 2 Sn, and corners with 6 Li.", "No moments survive from a start with parallel spins.", "The band gap is indirect, from a point near k = (0.13, 0, 1) to the zone-boundary point k = (0.5, 0, 0.5). The least direct gap lies at the zone-boundary point k = (0.5, 0, 0.5). Here k is in the reciprocal axes of the conventional cell."], "on_the_method": {"known_error": "On compounds with a large volume per atom in our tests, it missed measured formation enthalpies by 0.06 eV per atom and volumes by 1.7% on average. Its competing phases and elements may have used any of our builds. Put on one zero, their energies agreed within 0.13 meV per atom in nine of ten, but about one magnetic run in fifty ended in another state."}}, "run_times": {"relaxation_and_ground_state": ["The learned potential PET-MAD, first guess at the structure, which DFT may not use (14 atoms): 12 s on 4 vCPUs (AMD EPYC).", "r²SCAN+rVV10 single point, 2 runs (14 atoms): 10 s (16 k-points) and 21 s (3×3×3 k-mesh, spin-polarised) on 4 vCPUs (Intel Xeon).", "r²SCAN+rVV10 single point (14 atoms, 5×5×5 k-mesh): 4 s on 16 vCPUs (AMD EPYC).", "r²SCAN+rVV10 relaxation (14 atoms, 3×3×3 k-mesh, 5 steps): 10 s on 16 vCPUs (Intel Xeon).", "r²SCAN+rVV10 single point with band energies, 3 runs (14 atoms, 3×3×3 k-mesh): from 6 s (bands at 32 k-points) to 11 s (bands at 55 k-points) on 16 vCPUs (Intel Xeon), summing to 25 s.", "r²SCAN+rVV10+SOC single point with band energies (14 atoms, 16 k-points, bands at 11 k-points): 17 s on 16 vCPUs (Intel Xeon).", "Together these used 18 vCPU-minutes."]}}